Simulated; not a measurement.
{"formula": "K2USnSe4", "space_group": "P2/m", "property": "electric field gradients and quadrupole couplings", "method": {"name": "r²SCAN+rVV10", "program": "dft", "known_error": "In our tests on 74 crystals, none a known magnet or with a U, 83 quadrupole couplings lay typically 10% from the measured ones, but small ones can be far off, and in four salts with nearly degenerate d orbitals Fe's Mössbauer splittings were mostly 1.6 to 3 times too large."}, "notes": ["The gradients are for atoms at rest. Vzz is the tensor's principal value of largest size. A coupling is the size of eQVzz/h, for the isotope's tabulated quadrupole moment Q (Stone, IAEA, INDC(NDS)-0833, 2021). A site's number counts its element's sites in the structure's order.", "Spin–orbit coupling is left out, which can move the gradients at and beside U and Sn. In our tests it moved some heavy elements' by next to nothing, and Bi's in Bi₂Se₃ by over half.", "The gradients are those of the magnetic state, whose order, uneven filling of the orbitals or slight distortion can give a site a gradient or an asymmetry that the structure's symmetry forbids. Where it makes a site's atoms differ, the largest is given. An NQR line leaves out the hyperfine field of that order, which would split it.", "The remaining notes are on the crystal's structure and ground state.", "A partly filled 5f shell has several states in r²SCAN, and a calculation can end in one that is up to 0.1 eV per atom above the lowest, with another gap and another ranking of the magnetic orders.", "The ground state's moments on uranium are the spins alone, without the orbital moments that spin–orbit coupling brings. The real moments on uranium, and their order, may be quite different, or they may vanish.", "r²SCAN puts the filled 5f levels of uranium too high and the empty ones too low, so the real gap may be much wider than r²SCAN's.", "With spin–orbit coupling a gap in r²SCAN+rVV10 is usually too narrow, so it needn't be nearer the real one than the gap without.", "r²SCAN+rVV10 can choose the wrong magnetic order, or give one to a crystal that really has none."], "caution": "Some of these results are doubtful; see the notes after them.", "structure": {"cell": {"a": 7.511, "b": 4.288, "c": 7.8, "beta": 107.84}, "sites": [["K", "1a", 0, 0, 0], ["K", "1e", 0.5, 0.5, 0], ["U", "1f", 0, 0.5, 0.5], ["Sn", "1g", 0.5, 0, 0.5], ["Se", "2m", 0.2252, 0, 0.7076], ["Se", "2n", 0.2445, 0.5, 0.2916]], "relaxed_in": "r²SCAN+rVV10", "starting_structure": "a calculated one from the Alexandria database"}, "values": {"sites": {"K1": {"Vzz_1e21_V_per_m2": -1.39, "asymmetry": 0.3, "Vzz_axis": "at 44° to its shortest bond (to Se)", "isotope": "39K", "quadrupole_coupling_size_MHz": 2.03, "highest_NQR_line_MHz": 1.03}, "K2": {"Vzz_1e21_V_per_m2": -0.99, "asymmetry": 0.33, "Vzz_axis": "at 43° to its shortest bond (to Se)", "isotope": "39K", "quadrupole_coupling_size_MHz": 1.44, "highest_NQR_line_MHz": 0.732}, "U": {"Vzz_1e21_V_per_m2": null}, "Sn": {"Vzz_1e21_V_per_m2": 1.5, "asymmetry": 0.59}, "Se1": {"Vzz_1e21_V_per_m2": 7.05, "asymmetry": 0.1}, "Se2": {"Vzz_1e21_V_per_m2": -8.06, "asymmetry": 0.16}}}, "ground_state": {"method": "r²SCAN+rVV10", "program": "dft", "energy_above_hull_meV_per_atom": 6, "magnetic_order": "antiferromagnetic"}, "notes_on_the_results": {"notes": ["In 10²¹ V/m², Vzz comes out as +12.5 (asymmetry 0.95) at U. That isn't given as a value, since the f shell may be partly filled, and this calculation can't be relied on for which of its orbitals are filled.", "Where the asymmetry is near 1, Vzz's sign and axis say little."]}, "run_times": {"this_property": ["r²SCAN+rVV10 single point with electric field gradients (16 atoms, 80 k-points, spin-polarised): 3.5 min on 16 vCPUs (Intel Xeon)."]}}